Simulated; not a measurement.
{"formula": "Hg4NiF10", "space_group": "C2/m", "property": "orbital make-up of the electronic states", "method": {"name": "r²SCAN+U (U = 2.4 eV on Ni), with Löwdin's projections of the states", "program": "our DFT code", "known_error": "In our tests on eleven compounds of Cr to Ni, VASP's U, which acts on other orbitals than our DFT code's, gave the d states 1 to 9 points more of the valence edge, in one made the lowest empty state another band's, and moved the d states' centre up by up to 0.4 eV and the anion's p down by up to 0.6 in the five where those were compared, while another choice of orbitals often changes a share by 10 to 60% of itself."}, "notes": ["Our DFT code projects the states on free atoms' orbitals, made orthogonal by Löwdin's method, and our own script averages over energy, so counts and shares are approximate.", "A shell's centre is the mean energy of the middle 80% of its filled states, over all its element's atoms, and its marks are the means around their 10% and 90% points. Its count includes its share of the bonds, so a formally empty shell has one too.", "What a shell has below the lowest energy that is counted, as in the 2s bands of N, O and F, is left out, so its count can be short.", "Energies are from the valence-band top, and states are counted down to −12 eV, or −17 for Hg 5d. A shell may have gaps between its marks, so its centre is a mean and needn't be a level. Weight in a distant band can pull a mark far out, and the centre too.", "The U lowers the filled states of the shell that it acts on and raises the empty ones, so these figures depend on its size.", "The shares of the highest filled and the lowest empty state are means over any states that are degenerate with them. Those within 0.3 eV can differ, since a flatter band nearby can outweigh that state.", "These states are calculated without spin–orbit coupling, which would split Hg 5d.", "The remaining notes are on the crystal's structure and ground state.", "In our tests on five chlorides and bromides, the gap in r²SCAN with a U was up to 1.5 eV too narrow. We have tested no fluoride, whose gap may be several eV too narrow.", "r²SCAN+U can choose the wrong magnetic order, or give one to a crystal that really has none."], "caution": "Some of these results are doubtful; see the notes after them.", "structure": {"cell": {"a": 6.444, "b": 4.1, "c": 15.675, "beta": 100.68}, "sites": [["Hg", "4i", 0.2029, 0, 0.6054], ["Hg", "4i", 0.3889, 0, 0.185], ["Ni", "2a", 0, 0, 0], ["F", "4i", 0.0266, 0, 0.1279], ["F", "4i", 0.1511, 0, 0.4477], ["F", "4i", 0.2529, 0, 0.7617], ["F", "4i", 0.3288, 0, 0.0356], ["F", "4i", 0.4429, 0, 0.3411]], "relaxed_in": "r²SCAN+U (U = 2.4 eV on Ni)", "starting_structure": "a calculated one from the Alexandria database"}, "values": {"filled_shells": {"Hg 5d": {"electrons_per_atom": 9.9, "centre_eV": -3.85, "lower_mark_eV": -5.3, "upper_mark_eV": -1.3}, "Ni 3d": {"electrons_per_atom": 8.1, "centre_eV": -1.95, "lower_mark_eV": -4.4, "upper_mark_eV": -0.3}, "F 2p": {"electrons_per_atom": 5.7, "centre_eV": -2.69, "lower_mark_eV": -5.1, "upper_mark_eV": -0.7}}, "shares_within_0.3_eV_of_the_valence_band_top_percent": {"F 2p": 54, "Ni 3d": 39, "Hg 5d": 7, "the rest": 1}, "shares_within_0.3_eV_of_the_conduction_band_bottom_percent": {"F 2p": 12, "Hg 5d": 1, "the rest": 87}, "shares_of_the_highest_filled_state_percent": {"Ni 3d": 53, "F 2p": 45, "Hg 5d": 2}, "shares_of_the_lowest_empty_state_percent": {"F 2p": 8, "Hg 5d": 2, "the rest": 90}}, "ground_state": {"method": "r²SCAN+U", "program": "our DFT code", "energy_above_hull_meV_per_atom": 62, "magnetic_order": "antiferromagnetic"}, "notes_on_the_results": {"notes": ["The rest of the states lies in shells that aren't named, such as most elements' outer s, or in no orbital, as between the atoms. At the conduction-band bottom it is so large that the named shells are a poor description. Most metals' empty p shells aren't projected on, so their neighbours' counts and shares take in part of that weight."]}, "run_times": {"this_property": ["Our DFT code, r²SCAN+U single point with density of states (30 atoms, 144 k-points, 1,764-point k-mesh for the density of states, spin-polarised): 9.7 min on 16 vCPUs (Intel Xeon)."]}}